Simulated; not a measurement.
{"material": "amorphous SiO₂/largely crystalline HfO₂ with an oxide layer of 50% Na and 50% Tc, at 10.9×10¹⁴ cations/cm²", "family": "thinner and thicker dipole layers between amorphous silica and largely crystalline hafnia", "design": {"dopant": "Na", "codopant": "Tc", "share": 50, "cations": 12}, "added_cations_1e14_per_cm2": {"Na": 5.44, "Tc": 5.44}, "method": "Learned potentials made this structure. NEP89 quenched the two films, and PET-MAD relaxed them, and then, with every mass set to 25 u, melted the middle of the stack at 5000 K, held it at 3200 K for 4.5 ps, cooled it to 1400 K in 9 ps and then to 100 K, and relaxed it. r²SCAN at 500 eV (PAW, Γ point, dipole correction) then relaxed it for up to 12 steps, towards 0.12 eV/Å. Atoms tagged 0 stayed where the potentials put them, and those tagged 2 moved as one body. The undoped stacks' and crystalline oxides' values were calculated beforehand in the DFT code, with the same PAW files. A threshold shift is the vacuum step of a blank, which is the same stack with a layer of HfO₂, less this stack's. In trials with Tc alone, at eight cations a cell, no chain of bonds joined the silica to the hafnia in 8 of 11 cells. The shift of such a cell is that of two separate faces with the oxide between them, and not of a bonded gate stack. The blank's layer has as many cations as this one. What HSE06 adds to the blank is taken from a blank with eight. No cell was tested for whether bonds still join the silica to the hafnia.", "check_against_measurements": "At this dose the method failed its check. With La, Al and Y, mean shifts from the blank were 0.37 V off, where predicting no shift gives 0.29, though the three came out in the measured order. From the stack with no layer, which wasn't the check's zero, they were 0.20 V off. The measured values were interpolated or scaled from other doses, and the other elements and quantities are unchecked at this one. No measured shift was compared for Na. No measured shift was compared for Tc.", "limits": "There is no silicon channel, gate metal or fixed charge, and the layer was put at the interface by hand. The potentials have no explicit long-range electrostatics. PET-MAD's energies favour large dipoles more than r²SCAN's do, so it probably exaggerates differences between layers. The slab's free faces can set its gap. The melt's height is fixed by an assumed volume for each oxide, which the added thickness mostly repeats.", "note": "This is one small glass. Its step scatters from glass to glass by 0.6 to 1.2 V, depending on the layer, so only the mean of many is a prediction. A state's shares are as the DFT code divides it among the atoms, and another division would give other shares.", "zero_of_the_shifts": "The blank only adds HfO₂ to HfO₂, which should shift nothing, yet its vacuum step lies 0.41 ± 0.05 V from that of the stack with no layer, for an unknown cause. So the zero of these shifts is unsure by about that much, and those from the blank were mostly more negative than the measured ones.", "left_out_of_the_mean_because": "the gap was under 0.2 eV", "r2SCAN": {"vacuum_step_hafnia_less_silica_eV": -1.997, "slab_gap_eV": 0.033, "highest_filled_state_shares": {"O": 0.95, "Si": 0.04, "Hf": 0.0, "Tc": 0.0, "Na": 0.01}, "lowest_empty_state_shares": {"O": 0.44, "Si": 0.0, "Hf": 0.04, "Tc": 0.53, "Na": 0.0}, "threshold_shift_V": 0.283, "largest_force_left_eV_per_angstrom": 0.631, "dopants": {"Na": {"effective_coordination_number": 4.16, "oxygen_bond_angstrom": 2.342, "share_of_its_oxygens_on_Si": 0.21, "share_of_its_oxygens_on_Hf": 0.38}, "Tc": {"effective_coordination_number": 4.15, "oxygen_bond_angstrom": 1.734, "share_of_its_oxygens_on_Si": 0.0, "share_of_its_oxygens_on_Hf": 0.38}}, "Si_O_Si_bridges": 47, "oxygens_on_one_Si": 2, "O_O_bonds": 0}, "structure_from_the_learned_potentials": {"cell_angstrom": [10.5, 10.5, 32.0], "elements": "O Si Si O O Si Si O O Si O O O O O O Si Si O O O O O Si O O O O O Si O O Si Si Si O O O O O Si O Si O O Si O Si O O O O O O Si Si Si O Si O Si O O O O O Si Si Si O O O O O O O Hf O O Hf Hf O Hf O Hf O O Hf O O O Hf O O Hf O Hf O O Hf O O O O Hf O O O Hf Hf O O O Hf O Hf O Hf O O O Hf O Hf O Hf O O O Hf O O Hf O O Hf O Hf O O O Hf O O O O O O Tc O O Tc O Na Tc O Na O Tc O O Na Tc O Tc Na Na O O O O O O O O O O O O Na", "tags": "011101101001001000001100111100000101100011010011010001100011010011011000122121121211212112122221111211222212211222212111211221121211122122112122111111111111111111111111111111111111", "positions_angstrom": [[3.617, 1.126, 7.321], [0.244, 1.082, 11.423], [8.057, 0.89, 11.824], [8.072, 0.834, 10.198], [2.63, 7.328, 5.494], [6.978, 5.699, 11.697], [3.071, 1.374, 11.387], [6.095, 4.151, 5.732], [4.506, 8.287, 11.056], [1.507, 3.139, 6.117], [9.418, 0.23, 5.948], [2.134, 8.472, 9.913], [2.141, 4.634, 5.878], [0.182, 6.115, 5.94], [6.051, 2.766, 10.063], [10.441, 2.784, 5.785], [6.279, 2.517, 5.922], [1.749, 6.162, 6.27], [7.219, 9.412, 6.8], [8.988, 1.961, 7.871], [3.125, 10.294, 11.716], [9.453, 1.689, 12.241], [2.459, 2.173, 5.22], [8.832, 9.543, 6.901], [6.318, 4.231, 12.164], [2.463, 6.268, 19.194], [8.975, 8.06, 10.543], [2.173, 7.791, 12.351], [9.32, 8.074, 6.505], [2.61, 7.685, 8.59], [4.846, 8.746, 6.261], [6.202, 2.205, 7.521], [6.778, 5.261, 6.722], [9.429, 8.896, 11.853], [9.443, 6.507, 6.876], [0.074, 1.395, 9.84], [6.735, 1.623, 12.337], [1.699, 2.822, 7.712], [9.465, 6.393, 8.508], [7.808, 2.2, 5.47], [0.828, 6.815, 12.404], [5.958, 6.202, 10.501], [3.26, 8.761, 6.038], [0.378, 6.328, 10.876], [5.09, 1.649, 5.205], [9.194, 1.832, 6.246], [2.944, 1.576, 9.792], [2.958, 8.724, 11.302], [9.324, 9.931, 8.4], [8.383, 5.453, 10.81], [3.969, 6.852, 8.904], [2.619, 8.9, 7.516], [6.53, 4.688, 8.222], [0.141, 9.975, 11.551], [5.81, 2.799, 11.663], [3.077, 2.262, 8.348], [6.088, 8.315, 7.167], [6.265, 6.781, 6.677], [9.417, 6.519, 10.147], [1.584, 1.814, 11.992], [3.602, 1.123, 5.69], [4.258, 2.321, 11.955], [8.343, 5.433, 6.377], [1.749, 6.509, 7.878], [8.193, 9.852, 12.399], [10.107, 7.88, 12.904], [5.746, 3.326, 8.599], [9.231, 0.906, 9.064], [5.166, 7.408, 9.86], [5.972, 8.356, 8.8], [3.092, 10.142, 5.188], [4.138, 3.494, 8.448], [9.454, 3.593, 15.206], [0.266, 7.895, 24.789], [0.314, 9.646, 26.744], [5.901, 1.514, 16.916], [1.68, 9.645, 25.269], [1.446, 9.582, 22.937], [6.576, 8.031, 21.196], [6.929, 2.638, 25.287], [10.392, 7.964, 22.691], [5.518, 0.893, 24.799], [10.069, 3.678, 19.798], [1.329, 2.872, 22.992], [9.521, 4.389, 26.379], [4.774, 3.382, 15.239], [8.373, 9.642, 26.809], [0.043, 4.581, 22.782], [1.32, 7.814, 21.218], [8.04, 4.388, 25.001], [9.252, 3.47, 21.725], [6.929, 6.139, 25.287], [3.116, 9.643, 26.803], [8.375, 6.142, 26.809], [1.68, 2.644, 25.266], [6.544, 9.594, 23.218], [5.264, 7.824, 22.69], [2.048, 9.942, 19.978], [3.327, 9.818, 17.15], [6.932, 9.64, 25.283], [4.014, 9.49, 22.849], [5.958, 3.173, 20.662], [5.559, 2.638, 26.76], [5.514, 4.388, 24.801], [1.679, 6.145, 25.269], [2.795, 7.895, 24.985], [1.455, 6.108, 23.132], [8.044, 7.89, 24.996], [9.519, 7.891, 26.379], [5.293, 4.348, 22.404], [3.506, 4.324, 21.042], [5.515, 7.884, 24.8], [8.374, 2.638, 26.812], [9.521, 0.891, 26.378], [5.56, 6.136, 26.76], [5.045, 0.796, 22.743], [0.264, 4.393, 24.787], [7.896, 9.629, 21.53], [3.755, 7.926, 21.068], [9.307, 6.176, 22.796], [0.316, 2.644, 26.745], [2.615, 6.142, 21.353], [4.185, 2.682, 22.86], [4.262, 4.392, 26.381], [5.559, 9.64, 26.75], [6.739, 4.33, 19.217], [6.784, 2.709, 23.099], [2.798, 0.892, 24.983], [0.782, 4.975, 20.899], [4.262, 7.891, 26.381], [6.341, 0.593, 21.248], [4.366, 8.431, 14.914], [7.829, 6.443, 21.344], [2.794, 4.397, 24.985], [0.315, 6.142, 26.745], [7.627, 2.186, 21.293], [0.268, 0.898, 24.787], [4.264, 0.891, 26.38], [5.153, 3.948, 18.008], [4.134, 6.078, 22.749], [8.046, 0.89, 24.992], [2.544, 2.631, 21.443], [3.117, 2.643, 26.796], [3.117, 6.145, 26.8], [7.781, 9.59, 16.306], [9.894, 8.464, 17.675], [0.959, 5.718, 13.5], [9.668, 0.715, 17.621], [3.391, 9.743, 15.44], [6.667, 6.093, 23.101], [4.65, 6.686, 17.408], [9.216, 4.663, 16.487], [7.833, 9.682, 19.138], [6.519, 8.346, 14.073], [4.718, 2.709, 16.78], [9.2, 9.453, 23.048], [0.479, 3.642, 13.292], [8.201, 2.882, 19.381], [3.024, 6.255, 17.512], [3.321, 0.788, 21.503], [9.448, 6.237, 15.947], [0.073, 7.119, 19.352], [2.574, 9.357, 21.45], [2.778, 4.729, 16.827], [8.762, 9.76, 17.684], [10.438, 0.894, 22.67], [0.494, 7.714, 15.051], [1.78, 9.63, 14.844], [9.135, 7.988, 20.974], [3.187, 2.065, 17.182], [4.089, 0.676, 14.845], [7.613, 4.526, 17.102], [10.36, 4.322, 17.797], [6.095, 5.549, 20.658], [1.089, 2.41, 20.006], [2.045, 7.345, 16.643], [8.962, 0.759, 21.102], [8.562, 5.412, 19.734], [7.162, 6.684, 12.884], [1.566, 0.827, 18.141]]}, "structure_after_r2SCAN": {"cell_angstrom": [10.5, 10.5, 32.0], "elements": "O Si Si O O Si Si O O Si O O O O O O Si Si O O O O O Si O O O O O Si O O Si Si Si O O O O O Si O Si O O Si O Si O O O O O O Si Si Si O Si O Si O O O O O Si Si Si O O O O O O O Hf O O Hf Hf O Hf O Hf O O Hf O O O Hf O O Hf O Hf O O Hf O O O O Hf O O O Hf Hf O O O Hf O Hf O Hf O O O Hf O Hf O Hf O O O Hf O O Hf O O Hf O Hf O O O Hf O O O O O O Tc O O Tc O Na Tc O Na O Tc O O Na Tc O Tc Na Na O O O O O O O O O O O O Na", "tags": "011101101001001000001100111100000101100011010011010001100011010011011000122121121211212112122221111211222212211222212111211221121211122122112122111111111111111111111111111111111111", "positions_angstrom": [[3.617, 1.126, 7.321], [0.212, 1.091, 11.44], [8.031, 0.861, 11.803], [8.046, 0.817, 10.18], [2.63, 7.328, 5.494], [6.977, 5.657, 11.662], [3.053, 1.364, 11.377], [6.095, 4.151, 5.732], [4.515, 8.267, 11.067], [1.507, 3.139, 6.117], [9.418, 0.23, 5.948], [2.144, 8.475, 9.911], [2.141, 4.634, 5.878], [0.182, 6.115, 5.94], [6.055, 2.767, 10.063], [10.441, 2.784, 5.785], [6.279, 2.517, 5.922], [1.749, 6.162, 6.27], [7.219, 9.412, 6.8], [8.988, 1.961, 7.871], [3.134, 10.284, 11.708], [9.406, 1.649, 12.248], [2.459, 2.173, 5.22], [8.832, 9.543, 6.901], [6.309, 4.214, 12.162], [2.496, 5.664, 18.866], [8.979, 8.049, 10.537], [2.17, 7.788, 12.34], [9.32, 8.074, 6.505], [2.61, 7.685, 8.59], [4.846, 8.746, 6.261], [6.202, 2.205, 7.521], [6.778, 5.261, 6.722], [9.432, 8.889, 11.845], [9.443, 6.507, 6.876], [0.054, 1.393, 9.859], [6.702, 1.586, 12.325], [1.699, 2.822, 7.712], [9.465, 6.393, 8.508], [7.808, 2.2, 5.47], [0.832, 6.811, 12.412], [5.957, 6.192, 10.494], [3.26, 8.761, 6.038], [0.382, 6.316, 10.89], [5.09, 1.649, 5.205], [9.194, 1.832, 6.246], [2.934, 1.566, 9.788], [2.963, 8.715, 11.296], [9.324, 9.931, 8.4], [8.385, 5.454, 10.808], [3.969, 6.852, 8.904], [2.619, 8.9, 7.516], [6.53, 4.688, 8.222], [0.136, 9.974, 11.57], [5.795, 2.778, 11.652], [3.077, 2.262, 8.348], [6.088, 8.315, 7.167], [6.265, 6.781, 6.677], [9.432, 6.513, 10.141], [1.574, 1.8, 12.001], [3.602, 1.123, 5.69], [4.236, 2.327, 11.942], [8.343, 5.433, 6.377], [1.749, 6.509, 7.878], [8.158, 9.811, 12.37], [10.081, 7.845, 12.891], [5.746, 3.326, 8.599], [9.224, 0.906, 9.061], [5.168, 7.404, 9.849], [5.972, 8.356, 8.8], [3.092, 10.142, 5.188], [4.138, 3.494, 8.448], [9.579, 3.304, 14.766], [0.127, 7.329, 24.436], [0.176, 9.08, 26.39], [5.38, 1.588, 16.939], [1.542, 9.079, 24.916], [1.341, 9.022, 22.528], [6.444, 7.449, 20.844], [6.791, 2.072, 24.934], [10.254, 7.373, 22.32], [5.38, 0.327, 24.446], [9.915, 3.13, 19.444], [1.182, 2.302, 22.634], [9.382, 3.823, 26.026], [4.53, 3.285, 14.947], [8.235, 9.076, 26.456], [-0.11, 4.018, 22.429], [1.204, 7.276, 20.832], [7.902, 3.822, 24.647], [9.061, 2.959, 21.373], [6.791, 5.573, 24.934], [2.978, 9.077, 26.45], [8.236, 5.576, 26.456], [1.542, 2.078, 24.913], [6.428, 9.032, 22.861], [5.164, 7.241, 22.359], [1.866, 9.386, 19.625], [3.156, 10.008, 16.801], [6.794, 9.074, 24.929], [3.89, 8.924, 22.535], [5.759, 2.579, 20.221], [5.421, 2.072, 26.406], [5.375, 3.822, 24.448], [1.541, 5.579, 24.915], [2.657, 7.329, 24.632], [1.302, 5.551, 22.772], [7.905, 7.324, 24.642], [9.381, 7.325, 26.026], [5.149, 3.773, 22.024], [3.334, 3.742, 20.719], [5.376, 7.318, 24.447], [8.235, 2.072, 26.459], [9.383, 0.326, 26.024], [5.422, 5.571, 26.406], [4.945, 0.229, 22.408], [0.125, 3.828, 24.434], [7.772, 9.068, 21.163], [3.624, 7.448, 20.65], [9.159, 5.621, 22.452], [0.178, 2.078, 26.391], [2.449, 5.56, 20.978], [4.032, 2.079, 22.488], [4.124, 3.826, 26.028], [5.42, 9.075, 26.397], [6.593, 3.779, 18.83], [6.606, 2.144, 22.715], [2.659, 0.326, 24.63], [0.619, 4.448, 20.543], [4.124, 7.325, 26.028], [6.188, 0.019, 20.89], [4.147, 8.836, 14.447], [7.71, 5.864, 20.976], [2.655, 3.831, 24.632], [0.177, 5.576, 26.392], [7.458, 1.63, 20.891], [0.13, 0.332, 24.434], [4.125, 0.325, 26.026], [4.93, 4.172, 17.664], [3.987, 5.547, 22.339], [7.908, 0.325, 24.639], [2.403, 2.05, 21.11], [2.978, 2.078, 26.442], [2.978, 5.579, 26.447], [7.505, 9.635, 16.014], [9.562, 8.147, 17.154], [1.003, 5.74, 13.536], [9.553, 0.392, 17.473], [2.983, 9.917, 15.098], [6.519, 5.554, 22.758], [4.426, 7.012, 17.202], [9.128, 4.127, 16.162], [7.638, 9.265, 18.818], [6.315, 8.497, 13.69], [4.334, 2.862, 16.559], [9.096, 8.876, 22.675], [1.405, 3.576, 13.634], [8.065, 2.324, 19.027], [2.923, 6.276, 17.25], [3.205, 0.159, 21.114], [9.205, 5.784, 15.883], [-0.051, 6.858, 18.833], [2.488, 8.806, 21.094], [2.793, 5.034, 16.112], [8.535, 9.511, 17.358], [10.284, 0.339, 22.325], [0.185, 7.441, 15.082], [1.373, 9.431, 14.773], [9.012, 7.42, 20.592], [2.737, 2.404, 16.966], [3.214, 0.981, 14.464], [7.53, 3.715, 16.683], [10.27, 3.715, 17.458], [5.989, 4.929, 20.365], [0.93, 1.866, 19.719], [1.707, 7.4, 16.882], [8.81, 0.22, 20.776], [8.371, 4.858, 19.316], [7.145, 6.649, 12.873], [1.43, 0.558, 17.858]]}, "run_times": ["melt and quench of 2 cells with the learned potential PET-MAD, 64 runs (180 atoms): 3,535 to 6,091 s each on 4 vCPUs (AMD EPYC).", "r²SCAN relaxation, 128 runs (180 atoms): 208 to 1,401 s each on 16 vCPUs (AMD EPYC, Intel Xeon).", "HSE06 single point (180 atoms): 2,008 s on 16 vCPUs (AMD EPYC)."]}